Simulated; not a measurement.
{"formula": "Ba2NdAlO5", "space_group": "P2_1", "property": "lattice thermal conductivity", "of": {"temperature_K": 300}, "method": {"name": "the phonons' Boltzmann equation with three-phonon, four-phonon and isotope scattering, and wave-like tunnelling between branches, on forces from r²SCAN", "program": "Our DFT code, phono3py 4.13 and FourPhonon 1.3, with our own scripts for the force constants", "known_error": "In our test of r²SCAN near 300 K on 7 crystals with such strongly damped phonons, it was typically a factor of 1.4 from the measured value, and mostly too low."}, "notes": ["The crystal is taken as perfectly ordered, and any mixing of its elements on one kind of site, as in a solid solution, would usually lower the conductivity, and greatly if their masses differ widely.", "The conductivity is a mean over directions, for the perfect lattice as it is at 0 K, whether or not that survives to this temperature.", "The force constants were fitted to the forces in 142 randomly displaced supercells, with Born charges found by perturbation theory in our DFT code with r²SCAN.", "The strongest bonds set the cubic forces' share, which says little of a loosely held atom.", "The carriers' medians are weighted by the heat that each mode carries, and that of the free path needn't be the product of the other two. These medians follow whichever modes still carry the heat, so more scattering can raise them.", "Branches are counted from the lowest at each wavevector.", "The phonons' mesh has 441 wavevectors, and a listed mode's share of the heat is that of all its equivalent wavevectors together. The modes nearest Γ also stand for the longer waves that the mesh misses, so their shares, and those of the lowest frequencies, depend on the mesh. The four-phonon rates are sampled at random, so the lifetime and share of a mode that is scattered mostly that way can be far off.", "Tunnelling between branches is in the conductivity, and is left out of the shares of the heat and of the medians.", "The 4f levels of Nd, which scatter phonons and hold heat in a real crystal, are left out.", "An element's sites are numbered in the order in which the structure lists them.", "Wavevectors q are in the reciprocal axes of the conventional cell.", "Our tests of these vibrations against measurement had no crystal with a partly filled 4f shell in the core.", "The remaining notes are on the crystal's structure and ground state.", "Nd is calculated as trivalent, with its 4f electrons held in the core, so their moment and levels are left out. Its PAW file is pslibrary's, regenerated with an added f projector that was set by agreement with VASP.", "The gap in r²SCAN is usually too narrow, but the 4f levels that are left out, above all Pr's and Tb's, can really lie inside a wide gap, and make the real one narrower still."], "caution": "Some of these results are doubtful; see the notes after them.", "values": {"conductivity_W_per_m_K": 0.97, "conductivity_by_axis_W_per_m_K": {"a": 0.96, "b": 1.0, "c": 0.91}, "isotopically_pure_conductivity_W_per_m_K": 0.97, "conductivity_in_100_nm_grains_W_per_m_K": 0.93, "conductivity_by_axis_within_one_100_nm_grain_W_per_m_K": {"a": 0.91, "b": 1.0, "c": 0.87}, "frequency_below_which_heat_is_carried_in_100_nm_grains_cm-1": {"50%": 80, "90%": 445}, "percent_of_heat_by_the_lowest_three_branches_in_100_nm_grains": 40, "lattice_thermal_diffusivity_mm2_per_s": 0.48, "isochoric_heat_capacity_MJ_per_m3_K": 2.02, "heat_carriers": {"median_free_path_nm": 1.1, "median_speed_km_per_s": 1.7, "median_lifetime_ps": 1.1, "percent_of_heat_capacity_that_carries_half_the_heat": 5.5}, "frequency_below_which_heat_is_carried_cm-1": {"50%": 69, "90%": 437}, "percent_of_heat_by_frequency_cm-1": {"0 to 100": 59, "100 to 200": 12, "200 to 300": 10, "300 to 400": 6, "400 to 500": 7, "500 to 600": 3, "over 600": 2}, "percent_of_heat_by_branch": {"1": 11, "2": 21, "3": 12, "4": 2, "5": 2, "6": 2, "7 to 54": 49}, "modes_that_carry_the_most_heat": [{"branch": 2, "at": "q = (0, 0, 1/7)", "equivalent_wavevectors": 2, "frequency_cm-1": 20, "speed_km_per_s": 2.6, "lifetime_ps": 17, "percent_of_heat": 2.7}, {"branch": 2, "at": "q = (1/7, 0, 0)", "equivalent_wavevectors": 2, "frequency_cm-1": 21, "speed_km_per_s": 2.8, "lifetime_ps": 14, "percent_of_heat": 2.7}, {"branch": 1, "at": "q = (1/7, 0, −1/7)", "equivalent_wavevectors": 2, "frequency_cm-1": 20, "speed_km_per_s": 2.5, "lifetime_ps": 15, "percent_of_heat": 2.4}, {"branch": 3, "at": "q = (0, 1/9, 0)", "equivalent_wavevectors": 2, "frequency_cm-1": 30, "speed_km_per_s": 4.4, "lifetime_ps": 5.6, "percent_of_heat": 2.2}, {"branch": 3, "at": "q = (1/7, 0, 0)", "equivalent_wavevectors": 2, "frequency_cm-1": 30, "speed_km_per_s": 4.0, "lifetime_ps": 5.7, "percent_of_heat": 2.1}, {"branch": 2, "at": "q = (0, 1/9, 0)", "equivalent_wavevectors": 2, "frequency_cm-1": 16, "speed_km_per_s": 2.5, "lifetime_ps": 16, "percent_of_heat": 2.0}, {"branch": 3, "at": "q = (0, 0, 1/7)", "equivalent_wavevectors": 2, "frequency_cm-1": 32, "speed_km_per_s": 4.0, "lifetime_ps": 4.7, "percent_of_heat": 1.8}, {"branch": 2, "at": "q = (1/7, 1/9, 0)", "equivalent_wavevectors": 4, "frequency_cm-1": 26, "speed_km_per_s": 2.7, "lifetime_ps": 6.1, "percent_of_heat": 1.7}], "heat_capacity_weighted_anharmonic_linewidth_percent_of_frequency": 6.7, "cubic_forces_at_classical_thermal_displacements_percent_of_harmonic": 16, "four_phonon_percent_of_heat_carrying_phonons_scattering": 21, "tunnelling_percent_of_conductivity": 48}, "structure": {"cell": {"a": 7.371, "b": 6.145, "c": 7.567, "beta": 118.19}, "sites": [["Ba", "2a", 0.1379, 0, 0.3967], ["Ba", "2a", 0.2984, 0.5027, 0.1448], ["Nd", "2a", 0.4048, 0.4981, 0.6703], ["Al", "2a", 0.17, 0.9837, 0.8349], ["O", "2a", 0.0904, 0.5221, 0.3501], ["O", "2a", 0.2193, 0.016, 0.0862], ["O", "2a", 0.2305, 0.7143, 0.7981], ["O", "2a", 0.3156, 0.1716, 0.7759], ["O", "2a", 0.4988, 0.7655, 0.5144]], "relaxed_in": "r²SCAN", "starting_structure": "a calculated one from the Materials Project"}, "ground_state": {"method": "r²SCAN", "program": "our DFT code", "energy_above_hull_meV_per_atom": 14, "magnetic_order_without_4f_moments": "none"}, "notes_on_the_results": {"notes": ["The conductivity would be 15% higher without four-phonon scattering, and unchanged in the relaxation-time approximation.", "Our own correction for the longest sound waves, which phono3py's mesh samples poorly, gives 6% of the conductivity.", "The grains' walls are taken to scatter every phonon. The conductivity in grains includes 0.46 W/(m K) of tunnelling, which was calculated again with the walls' scattering added to the modes' widths. The values by axis within one grain include tunnelling.", "Tunnelling isn't calculated again for the mean values without four-phonon scattering and with one isotope of each element, but is held at 0.46 W/(m K).", "By the fitted force constants, the lowest optical mode at Γ is 48 cm⁻¹, with 59% of its kinetic energy on Ba (33% on Ba2 and 26% on Ba1) and 39% on O (11% on O2); and the lowest mode of the waves that double the cell, at q = (0, 0, 1/2), is 24 cm⁻¹, moving the atoms mostly along b, with 71% of its kinetic energy on Ba (43% on Ba2 and 28% on Ba1) and 18% on Nd. Under 40 cm⁻¹ the fit can be off by tens of cm⁻¹, and can hide a weak instability. A mode can be low because its atoms are heavy, so these shares needn't show which atom is held most loosely.", "At 300 K its phonons are strongly damped. Heat then also shifts their frequencies, which is left out, and can change the value by a third or more.", "A separate calculation of its harmonic spectrum, by frozen waves, found no imaginary mode at its own wavevectors."]}, "run_times": {"this_property": ["Drawing of randomly displaced supercells: 3 s on 4 vCPUs (AMD EPYC).", "Our DFT code, r²SCAN single point, 74 runs: from 9 s (54 atoms, 4 k-points) to 3.2 min (90 atoms, 4 k-points) on 4 vCPUs, summing to 44 min.", "Our DFT code, r²SCAN single point, 3 runs (90 atoms): from 3 s (2×2×2 k-mesh) to 4 s (9 k-points) on one H100 GPU, summing to 10 s.", "Our DFT code, r²SCAN single point, 69 runs: from 7 s (90 atoms, 2 k-points) to 58 s (72 atoms, 4 k-points) on 16 vCPUs, summing to 16 min.", "Our DFT code, r²SCAN DFPT permittivity and Born charges with their ground state (18 atoms, 36 k-points, 96-point k-mesh for the field's response in a reduced basis): 8.5 min on 4 vCPUs (Intel Xeon Platinum 8488C).", "phono3py and FourPhonon, phonon Boltzmann transport with three-phonon scattering and randomly sampled four-phonon processes, after a fit of force constants to given forces (18 atoms, 441 three-phonon q-points): 14 min on 16 vCPUs (Intel Xeon).", "Together these used 11 vCPU-hours and 10 s of an H100."]}}